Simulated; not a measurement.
{"formula": "CaLa2Cu4Si4", "space_group": "Immm", "property": "relaxed structure and formation energy", "method": {"name": "r²SCAN", "program": "dft", "known_error": "On alloys and other crystals with few anions or none in our tests, it missed measured formation enthalpies by 0.05 eV per atom and volumes by 1.5% on average. Its competing phases and elements may have used any of our builds. Put on one zero, their energies agreed within 0.13 meV per atom in nine of ten, but about one magnetic run in fifty ended in another state."}, "notes": ["A learned potential took the relaxation's first steps, and DFT finished it. No distortion of lower symmetry was looked for, except any that an order of spins or orbitals brings, so the crystal may be unstable against one.", "The hull is built from a list of measured and predicted phases of these elements, in the same method. Most of those were relaxed by a learned potential and then loosely by DFT, which in a few left the potential's cell as it was.", "In our tests the cohesive energies of 22 transition metals missed by 0.4 eV per atom on average, and a compound carries its elements' errors in proportion.", "The states at the Fermi level are averaged over about 0.1 eV.", "A label such as Cu1 counts that element's sites, in the structure's order.", "The formation energy is relative to fcc Ca, double hcp La, fcc Cu and diamond Si.", "Our list of phases has no other structure of this formula, so none was compared."], "values": {"formation_energy_eV_per_atom": -0.579, "energy_above_hull_meV_per_atom": 11, "cohesive_energy_eV_per_atom": 4.6, "band_gap_eV": 0.0, "states_at_fermi_level_per_eV_per_atom": 0.4, "unenhanced_sommerfeld_coefficient_mJ_per_K2_per_mol_of_atoms": 0.94, "density_g_per_cm3": 5.43, "volume_Å3_per_atom": 19.04, "magnetic_order": "none", "dimensions_of_bonding": 3, "is_polar": false, "nearest_neighbours_Å": {"Cu–Si": 2.35, "Ca–Cu": 3.12, "La–Cu": 3.13}, "neighbours": {"Ca": "4 Cu at 3.12 Å and 8 Si at 3.19 Å", "La": "8 Cu (2 at 3.13, 2 at 3.17 and 4 at 3.24 Å) and 6 Si (4 at 3.16 and 2 at 3.22 Å) [1 more Si at 3.61 Å]", "Cu1": "4 Si (2 at 2.43 and 2 at 2.46 Å), 4 Cu at 2.96 Å and 4 La (2 at 3.13 and 2 at 3.17 Å)", "Cu2": "3 Si (2 at 2.35 and 1 at 2.41 Å), 2 Ca at 3.12 Å and 4 La at 3.24 Å", "Si1": "2 Cu at 2.35 Å, 1 Si at 2.36 Å, 4 Ca at 3.19 Å and 2 La at 3.22 Å", "Si2": "5 Cu (1 at 2.41, 2 at 2.43 and 2 at 2.46 Å) and 4 La at 3.16 Å [1 more La at 3.61 Å]"}, "lowest_mixture_of_other_formulas": [{"formula": "LaCu2Si2", "space_group": "I4/mmm", "share_of_atoms": 0.599, "formation_energy_eV_per_atom": -0.615, "structure_is_from": "the Materials Project"}, {"formula": "La3Cu4Si4", "space_group": "Immm", "share_of_atoms": 0.227, "formation_energy_eV_per_atom": -0.652, "structure_is_from": "Alexandria"}, {"formula": "Ca2Si", "space_group": "Fm-3m", "share_of_atoms": 0.124, "formation_energy_eV_per_atom": -0.545, "structure_is_from": "the Materials Project"}, {"formula": "CaCu5", "space_group": "P6/mmm", "share_of_atoms": 0.05, "formation_energy_eV_per_atom": -0.115, "structure_is_from": "the Materials Project"}], "energy_above_that_mixture_meV_per_atom": 11}, "structure": {"cell": {"a": 4.144, "b": 4.237, "c": 23.854}, "sites": [["Ca", "2a", 0, 0, 0], ["La", "4j", 0.5, 0, 0.1512], ["Cu", "4i", 0, 0, 0.2497], ["Cu", "4j", 0.5, 0, 0.4038], ["Si", "4i", 0, 0, 0.4504], ["Si", "4j", 0.5, 0, 0.3027]], "relaxed_in": "r²SCAN", "before_relaxation": {"source": "a calculated one from the Open Quantum Materials Database", "space_group": "Immm", "cell": {"a": 4.167, "b": 4.215, "c": 23.973}, "sites": [["Ca", "2a", 0, 0, 0], ["La", "4j", 0.5, 0, 0.1512], ["Cu", "4i", 0, 0, 0.2496], ["Cu", "4j", 0.5, 0, 0.4037], ["Si", "4i", 0, 0, 0.4506], ["Si", "4j", 0.5, 0, 0.303]]}}, "notes_on_the_results": {"notes": ["No lower state came from starting with parallel spins."]}, "run_times": {"relaxation_and_ground_state": ["The learned potential PET-MAD, first guess at the structure, which DFT may not use (11 atoms): 12 s on 4 vCPUs (AMD EPYC).", "r²SCAN single point, 4 runs (11 atoms): from 10 s (144 k-points, light settings) to 19 s (144 k-points, spin-polarised, light settings) on 4 vCPUs (AMD EPYC), summing to 65 s.", "r²SCAN single point (11 atoms, 480 k-points): 9 s on 16 vCPUs (AMD EPYC).", "r²SCAN relaxation (11 atoms, 200 k-points, 5 steps): 13 s on 16 vCPUs (AMD EPYC).", "r²SCAN single point with band energies (11 atoms, 200 k-points, bands at 186 k-points): 16 s on 16 vCPUs (AMD EPYC).", "Together these used 15 vCPU-minutes."]}}